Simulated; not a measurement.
{"molecule": "Ta(OMe)5", "what": "The cross section and rate for the ionisation of pentamethoxotantalum by electrons, with its polarisability, in the gas", "formula": "C5H15O5Ta", "ligands": {"OMe": "methoxo"}, "about": "Each species is calculated as one molecule in vacuum, in its lowest form found. Molecules are chosen to fill series, and some have never been made.", "series": ["The ions of TaX5, in the gas", "The ions of TaCl₅₋ₙ(OMe)ₙ, in the gas", "The ions of Ta(OMe)ₙ, in the gas"], "method": {"structure": "The lowest form found of the neutral, a singlet, from starts that the learned potential OrbMol-v2 proposed. It was relaxed in ωB97X-D3(BJ), in PySCF.", "cross_section": "The binary-encounter-Bethe (BEB) model of Kim and Rudd (Phys. Rev. A 50, 3954), a formula with no fitted constant, on the binding and kinetic energies of Hartree–Fock orbitals from PySCF 2.15.1. Those are in def2-TZVP. The level with the largest share (97%) of the orbital that ωB97X-D3(BJ)'s ion lacks is moved to ωB97M-V's vertical ionisation energy, as is any that lies above that, and the others keep Hartree–Fock's energies, which are often too deep. The rates depend strongly on those levels, so they're rougher than the peak. It's the total over all the ions that a collision gives, but leaves out excitation followed by autoionisation. Orbitals of like energies are listed together. Atoms beyond Ne have that basis uncontracted, and SBKJC core potentials, after Huo and Kim (Chem. Phys. Lett. 319, 576). Ionisation from those cores is left out.", "on_G₀W₀'s_levels": "The same sum, on ωB97X-D3(BJ)'s orbitals in that basis, with their binding energies from PySCF's G₀W₀ (density-fitted, by analytic continuation), and with no level moved. Each estimates a band of the photoelectron spectrum, without spin–orbit coupling, though beyond about 20 eV a real band often breaks up into satellites. Levels that DFT puts deeper than 40 eV only keep DFT's energies, and are marked so. A level's make-up is Löwdin's, in the free atoms' orbitals.", "dipole_and_polarisability": "ωB97M-V without its VV10 term, in PySCF, with all electrons in x2c-TZVPPall and diffuse functions. The polarisability is the electronic part alone, from the dipole in small static fields."}, "checks_against_measurements": ["On 1 measured peak cross section of a transition metal's compound, BEB on Hartree–Fock's levels is off by 0.30 Å² (2.0%), but that is too few to judge. BEB on G₀W₀'s levels is off by 9.7%.", "The rates, and the cross sections away from the peak, aren't checked.", "On 23 measured first photoelectron bands of transition metals' compounds (mostly closed shells), G₀W₀ is off by a mean of 0.25 eV (2.6%) and at most 0.7 eV, which passes the limit of 5% that was set beforehand. Their deeper levels aren't checked.", "On 16 measured polarisabilities (of hydrides, halides, three metallocenes and OsO4), ωB97M-V is off by a mean of 0.31 Å³ (3.6%), which passes the limit of 6% that was set beforehand, as do its trends. It had no case like this one, so this counts as unchecked."], "vertical_ionisation_energy_eV": {"ωB97M-V": 9.7, "PBE0-D3(BJ)": 9.22, "r²SCAN-D4": 8.74, "B2GP-PLYP-D3(BJ)": 9.76}, "Hartree–Fock_orbitals_[binding_eV,kinetic_eV,electrons]": [[11.6, 55.1, 4, "moved to the ionisation energy"], [11.8, 54.3, 4], [12.1, 52.7, 4], [12.4, 47.2, 2], [13.0, 44.3, 6], [15.8, 52.8, 2], [15.9, 40.5, 4], [16.3, 37.2, 4], [16.7, 42.3, 2], [16.8, 35.6, 6], [17.3, 43.1, 6], [17.7, 40.1, 4], [17.9, 45.7, 2], [24.5, 43.7, 6], [24.9, 42.7, 4], [35.6, 71.8, 8], [36.3, 69.3, 2], [51.5, 46.4, 6], [90.3, 36.1, 2], [306.7, 436.0, 10], [558.9, 794.4, 10]], "BEB_cross_section_Å²": {"10 eV": 0.0576, "12 eV": 0.496, "15 eV": 2.35, "20 eV": 6.94, "30 eV": 15.0, "50 eV": 22.6, "70 eV": 24.9, "100 eV": 25.1, "200 eV": 20.9, "500 eV": 12.8, "1000 eV": 7.85}, "its_peak": {"eV": 86, "Å²": 25.3}, "BEB_rate_coefficient_for_Maxwellian_electrons_m³_per_s": {"kT = 2 eV": {"value": 3.8e-16, "with_the_methods'_highest_and_lowest_ionisation_energies": [3.7e-16, 5.5e-16]}, "kT = 3 eV": {"value": 3.4e-15, "with_the_methods'_highest_and_lowest_ionisation_energies": [3.4e-15, 4.2e-15]}, "kT = 5 eV": {"value": 2.5e-14, "with_the_methods'_highest_and_lowest_ionisation_energies": [2.5e-14, 2.8e-14]}, "kT = 10 eV": {"value": 1.5e-13, "with_the_methods'_highest_and_lowest_ionisation_energies": [1.5e-13, 1.6e-13]}}, "on_G₀W₀'s_levels": {"G₀W₀_levels_[binding_eV,kinetic_eV,electrons,make-up]": [[10.1, 59.1, 6, "75% O 2p"], [10.4, 56.8, 4, "73% O 2p"], [10.6, 57.0, 2, "73% O 2p"], [11.0, 49.6, 2, "58% O 2p"], [11.5, 46.9, 4, "47% O 2p"], [11.7, 45.3, 2, "41% O 2p, 21% H 1s"], [14.3, 54.0, 2, "52% O 2p, 26% C 2p"], [14.6, 38.8, 4, "45% C 2p, 26% O 2p"], [14.9, 36.1, 4, "48% C 2p, 24% O 2p"], [15.2, 40.8, 2, "39% O 2p, 38% C 2p"], [15.3, 33.9, 6, "47% C 2p, 27% O 2p"], [15.6, 43.8, 4, "43% O 2p, 30% C 2p"], [15.8, 39.8, 6, "39% O 2p, 34% C 2p"], [16.1, 48.1, 2, "47% O 2p, 26% C 2p"], [21.7, 45.8, 6, "36% C 2s, 31% H 1s"], [22.0, 44.6, 4, "37% C 2s, 30% H 1s"], [29.9, 71.9, 8, "65% O 2s"], [30.5, 69.2, 2, "64% O 2s"], [46.2, 46.2, 6, "95% Ta 5p", "DFT's"], [80.5, 36.5, 2, "97% Ta 5s", "DFT's"], [280.6, 435.6, 10, "99% C 1s", "DFT's"], [522.5, 793.8, 10, "100% O 1s", "DFT's"]], "BEB_cross_section_Å²": {"10 eV": 0.00214, "12 eV": 1.06, "15 eV": 3.58, "20 eV": 9.79, "30 eV": 19.0, "50 eV": 27.1, "70 eV": 29.4, "100 eV": 29.2, "200 eV": 24.0, "500 eV": 14.5, "1000 eV": 8.85}, "its_peak": {"eV": 82, "Å²": 29.6}, "BEB_rate_coefficient_for_Maxwellian_electrons_m³_per_s": {"kT = 2 eV": 6e-16, "kT = 3 eV": 5.2e-15, "kT = 5 eV": 3.5e-14, "kT = 10 eV": 1.9e-13}, "agreement": "Its first level, at 9.97 eV, is 3% above ωB97M-V's vertical ionisation energy without its spin–orbit shift. Its peak is 17% above that on Hartree–Fock's levels, and its rate at kT = 3 eV is 51% above theirs."}, "in_ωB97M-V": {"dipole_moment_D": 0.96, "mean_polarisability_Å³": 19.7}, "atoms_in_ωB97X-D3(BJ)_Å": "Ta 0.000 0.000 0.000; C 2.295 -1.004 1.918; O 1.574 -0.790 0.740; H 2.071 -2.001 2.340; H 2.034 -0.237 2.669; H 3.379 -0.951 1.715; C -0.455 -3.025 0.278; O -0.855 -1.718 -0.058; H -0.965 -3.352 1.201; H 0.635 -3.082 0.435; H -0.733 -3.717 -0.535; C 0.460 1.311 -2.746; O 0.852 0.649 -1.565; H 0.629 0.654 -3.615; H -0.607 1.586 -2.704; H 1.064 2.224 -2.876; C -3.070 0.424 -0.526; O -1.702 0.715 -0.548; H -3.556 0.880 0.355; H -3.227 -0.669 -0.487; H -3.560 0.821 -1.432; C -0.910 2.124 2.034; O -0.057 1.107 1.567; H -0.319 3.023 2.279; H -1.665 2.393 1.275; H -1.428 1.791 2.950", "run_times": ["ωB97X-D3(BJ) relaxations of a neutral species, with its vibrations, and its single points in four functionals and with spin–orbit coupling, and its ions at that structure, its Hartree–Fock orbitals and its dipole in small fields, in PySCF (26 atoms): 3,061 s on 16 vCPUs (Intel Xeon).", "ωB97X-D3(BJ) single points of a neutral and its cation, with the neutral's Hartree–Fock orbitals and G0W0 levels, in PySCF (26 atoms): 441 s on 16 vCPUs (AMD EPYC)."]}